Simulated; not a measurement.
{"formula": "MoMnSi", "space_group": "P-62m", "property": "orbital make-up of the electronic states", "method": {"name": "r²SCAN, with Löwdin's projections of the states", "program": "our DFT code", "known_error": "In our tests on 61 crystals, our DFT code and VASP agreed within 0.05 eV on a centre and 1 point on a share nine times in ten, but another choice of orbitals often changes a share by 10 to 60% of itself, and typically moves a centre by 0.1 eV, or by 0.3 for an early metal's d and 0.7 for a metal's p."}, "notes": ["Our DFT code projects the states on free atoms' orbitals, made orthogonal by Löwdin's method, and our own script averages over energy, so counts and shares are approximate.", "A shell's centre is the mean energy of the middle 80% of its filled states, over all its element's atoms, and its marks are the means around their 10% and 90% points. Its count includes its share of the bonds, so a formally empty shell has one too.", "Energies are from the Fermi level, and states are counted down to −12 eV, or −17 for Mo 4d and Si 3p. A shell may have gaps between its marks, so its centre is a mean and needn't be a level. Weight in a distant band can pull a mark far out, and the centre too.", "Densities of states are of both spins, and are converged to about 5%, except beside narrow peaks and in dips. Those at the Fermi level are averaged over about 0.1 eV, so beside a steep edge they take in its tail.", "The rest of the states lies in shells that aren't named, such as most elements' outer s, or in no orbital, as between the atoms. Most metals' empty p shells aren't projected on, so their neighbours' counts and shares take in part of that weight.", "The remaining notes are on the crystal's structure and ground state.", "r²SCAN can give a metal moments that are too large, or that the real one lacks, and can choose the wrong order.", "r²SCAN's large moments on Mn made several metals' volumes over 5% too large in our tests."], "caution": "The crystal's structure or ground state is in some doubt; see the notes after the results.", "structure": {"cell": {"a": 6.405, "c": 3.423}, "sites": [["Mo", "3f", 0.4083, 0, 0], ["Mn", "3g", 0.7475, 0, 0.5], ["Si", "1a", 0, 0, 0], ["Si", "2d", "1/3", "2/3", 0.5]], "relaxed_in": "r²SCAN", "starting_structure": "a calculated one from the Alexandria database"}, "values": {"filled_shells": {"Mo 4d": {"electrons_per_atom": 5.5, "centre_eV": -2.86, "lower_mark_eV": -6.1, "upper_mark_eV": -0.7}, "Mn 3d": {"electrons_per_atom": 5.8, "centre_eV": -2.78, "lower_mark_eV": -4.9, "upper_mark_eV": -0.8}, "Si 3p": {"electrons_per_atom": 3.0, "centre_eV": -4.32, "lower_mark_eV": -6.3, "upper_mark_eV": -2.0}}, "states_at_the_fermi_level_per_eV_per_atom": 0.33, "mean_states_per_eV_per_atom_in_ranges_from_the_fermi_level": {"−1.5 to 0 eV": 0.63, "−0.3 to 0 eV": 0.43, "0 to 0.3 eV": 0.4, "0 to 1.5 eV": 0.78}, "shares_at_the_fermi_level_percent": {"Mo 4d": 52, "Mn 3d": 36, "Si 3p": 6, "the rest": 6}, "states_at_the_fermi_level_per_eV_per_atom_of_its_element": {"Mo 4d": 0.51, "Mn 3d": 0.36, "Si 3p": 0.062}}, "ground_state": {"method": "r²SCAN", "program": "our DFT code", "energy_above_hull_meV_per_atom": 0, "magnetic_order": "ferrimagnetic"}, "notes_on_the_results": {"notes": ["Within 1.5 eV of the Fermi level the density of states, per eV and atom and averaged over about 0.1 eV, is highest (1.23) at +1.40 eV. Within 1.5 eV of the Fermi level it is lowest (0.33) at the Fermi level.", "The remaining notes are on the crystal's structure and ground state.", "A non-collinear magnetic order, of which none was calculated, is likely to be lower.", "In its magnetic order, a distortion strains the crystal by up to 0.3% and shifts atoms by up to 0.02 Å, which is averaged out in the structure that is given."]}, "run_times": {"this_property": ["Our DFT code, r²SCAN single point with density of states (9 atoms, 490 k-points, 2,736-point k-mesh for the density of states, spin-polarised): 1.8 min on 16 vCPUs (AMD EPYC)."]}}